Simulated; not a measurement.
{"formula": "KTlZnI4", "space_group": "P2_1/m", "property": "Bader charges", "method": {"name": "r²SCAN+rVV10, with Bader's analysis of the density", "program": "our DFT code", "known_error": "In our tests on over 100 crystals, our DFT code's and VASP's mean charges of an element differed by 0.01 e in the median, and by about 0.3 e at most, in perchlorates, where our DFT code's match a calculation with all the electrons."}, "notes": ["A Bader charge is not an oxidation state: in a salt it's usually smaller, and in an alloy it also counts how the atoms share the space.", "Our own script averages the atoms' charges, and gives any maximum of the density on a bond between two like atoms of a non-metal or metalloid to those atoms.", "The values leave out spin–orbit coupling.", "The remaining notes are on the crystal's structure and ground state.", "Without spin–orbit coupling, the gap in r²SCAN+rVV10 of a halide of Tl or Pb is typically about 10% too narrow.", "With spin–orbit coupling a gap in r²SCAN+rVV10 is usually too narrow, so it needn't be nearer the real one than the gap without."], "structure": {"cell": {"a": 7.774, "b": 7.93, "c": 9.348, "beta": 107.92}, "sites": [["K", "2e", 0.2295, 0.25, 0.0573], ["Tl", "2e", 0.2521, 0.25, 0.5658], ["Zn", "2e", 0.7789, 0.25, 0.2015], ["I", "2e", 0.5888, 0.25, 0.3862], ["I", "2e", 0.5972, 0.25, 0.9161], ["I", "4f", -0.0045, 0.005, 0.7392]], "relaxed_in": "r²SCAN+rVV10", "starting_structure": "a calculated one from the Alexandria database"}, "values": {"mean_charges_e": {"K": 0.84, "Tl": 0.65, "Zn": 0.79, "I": -0.57}, "mean_basin_volumes_Å3": {"K": 22.8, "Tl": 33.4, "Zn": 15.2, "I": 50.7}}, "ground_state": {"method": "r²SCAN+rVV10", "program": "our DFT code", "energy_above_hull_meV_per_atom": 6, "magnetic_order": "none"}, "run_times": {"this_property": ["Our DFT code, r²SCAN+rVV10 single point with Bader charges (14 atoms, 72 k-points): 21 s on 16 vCPUs (Intel Xeon)."]}}